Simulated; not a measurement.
{"formula": "Rb3NbTe3Se", "space_group": "R3m", "property": "band gap", "method": {"name": "HSE06, without phonons or spin–orbit coupling, but for the values that name the coupling", "program": "dft", "known_error": "In our tests on 150 semiconductors to which it gave 1 to 4 eV, HSE06 missed the measured gap by 0.3 eV on average, and was up to about 1 eV too narrow in ionic ones."}, "notes": ["The change that spin–orbit coupling makes to the gap is from HSE06 made self-consistent with it.", "In our tests on 16 gaps under 4 eV, HSE06 with the coupling was 0.2 eV narrower than measured on average, and it can be 1 eV narrower in an ionic crystal.", "Coordinates of k are in the reciprocal axes of the conventional cell."], "values": {"band_gap_eV": 1.85, "gap_type": "direct", "valence_top_at": "zone-boundary point k = (0, 1, 0.5)", "conduction_bottom_at": "zone-boundary point k = (0, 1, 0.5)", "least_direct_gap_eV": 1.85, "band_gap_with_spin_orbit_eV": 1.73, "least_direct_gap_with_spin_orbit_eV": 1.73}, "structure": {"cell": {"a": 12.4, "c": 7.259}, "sites": [["Rb", "9b", 0.1542, 0.8458, 0], ["Nb", "3a", 0, 0, 0.6261], ["Te", "9b", 0.117, 0.883, 0.5126], ["Se", "3a", 0, 0, 0.9527]], "relaxed_in": "r²SCAN+rVV10", "starting_structure": "a calculated one from the Open Quantum Materials Database"}, "ground_state": {"method": "r²SCAN+rVV10", "program": "dft", "energy_above_hull_meV_per_atom": 34, "band_gap_eV": 1.42, "band_gap_with_spin_orbit_eV": 1.32, "magnetic_order": "none"}, "run_times": {"this_property": ["HSE06 single point (8 atoms, 4×4×4 k-mesh): 18 s on 16 vCPUs (AMD EPYC).", "HSE06 single point with band energies (8 atoms, 3×3×3 k-mesh, bands at 1 k-point): 14 s on 16 vCPUs (Intel Xeon).", "HSE06+SOC single point with band energies (8 atoms, 3×3×3 k-mesh, bands at 1 k-point): 2.7 min on 16 vCPUs (Intel Xeon).", "Together these used 51 vCPU-minutes."]}}